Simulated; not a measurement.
{"formula": "FeCoZnGe", "space_group": "I-4m2", "property": "magnetic ground state among collinear orders", "method": {"name": "r²SCAN", "program": "dft", "known_error": "On metals of V to Ni other than oxides and halides in our tests, it told rightly whether a magnet has a net moment or is an antiferromagnet in 82 of 96, made strong magnets' net moments 14% too large on average, and gave moments to 13 of 22 that have no magnetic order. Its competing phases and elements may have used any of our builds. Put on one zero, their energies agreed within 0.13 meV per atom in nine of ten, but about one magnetic run in fifty ended in another state."}, "notes": ["The moments are spins alone, and a site's is that within a sphere whose radius is about 0.4 of its atom's shortest bond.", "r²SCAN puts the magnetic metals Cr, Fe and Co too low in energy beside many of their compounds, so one that has been made can seem unstable, most of all where that element is among its competing phases.", "Plain r²SCAN's moments in the antiferromagnetic metals that we tested were about right where the measured ones are large, but 1 to 2 μB too high where those are about 2 μB or less. Plain r²SCAN also gives moments, small or large, to many metals that have no magnetic order."], "caution": "Some of these results are doubtful; see the notes after them.", "values": {"magnetic_order": "antiferromagnetic", "kind_of_order_is_decided_in_this_method": true, "net_moment_μB_per_formula_unit": 0.0, "site_moments_μB": {"Fe": [2.34, -2.34], "Co": [0.81, -0.81]}, "list_of_orders": [{"order": "the ground state's order (spins opposed in 2/3 of the Co–Fe pairs at 2.88 Å and 2/3 of the Fe–Fe pairs at 4.07 Å)", "energy_meV_per_magnetic_atom": -136}, {"order": "spins opposed in half of the Co–Fe pairs at 2.88 Å and 2/3 of the Fe–Fe pairs at 4.07 Å", "energy_meV_per_magnetic_atom": -95}, {"order": "spins opposed in half of the Fe–Fe pairs at 4.07 Å (0.1 μB on Co)", "energy_meV_per_magnetic_atom": -91}, {"order": "Co opposed to Fe (spins opposed in all of the Co–Fe pairs at 2.88 Å and none of the Fe–Fe pairs at 4.07 Å) (1.6 μB on Fe and 1.1 μB on Co)", "energy_meV_per_magnetic_atom": -85}, {"order": "parallel spins (0.6 μB on Co)", "energy_meV_per_magnetic_atom": 0}]}, "structure": {"cell": {"a": 3.892, "c": 6.359}, "sites": [["Fe", "2a", 0, 0, 0], ["Co", "2b", 0, 0, 0.5], ["Zn", "2c", 0, 0.5, 0.25], ["Ge", "2d", 0, 0.5, 0.75]], "relaxed_in": "r²SCAN", "starting_structure": "a calculated one from the Open Quantum Materials Database"}, "ground_state": {"method": "r²SCAN", "program": "dft", "energy_above_hull_meV_per_atom": 181}, "notes_on_the_results": {"notes": ["By their coarse meshes of k-points, the list's energies can be several meV off.", "The crystal's relaxation began in space group F-43m with 4 atoms in the primitive cell, and didn't keep that symmetry.", "Spins are opposed in all of the Co–Fe pairs at 2.75 Å and in none at 3.18 Å. The spins form alternating (100) layers, 1.9 Å apart. In the usual cubic axes of the undistorted crystal, they are (110) layers.", "This is the lowest state found from 15 collinear starts. The list's distances and energies, per Fe or Co atom, are from rougher runs with fewer k-points, on the structure relaxed from parallel spins. With the two compared states relaxed and with the full k-points, this state lies 196 meV per Fe or Co atom below parallel spins. The list leaves out further states, from −91 up.", "A start with parallel spins that is relaxed from this order's structure ends 91 meV per Fe or Co atom above it. So the larger difference holds a change of structure, and isn't only a coupling of the spins."]}}